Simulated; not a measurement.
{"formula": "NiTi2O5", "space_group": "Cmcm", "property": "refractive index and optical absorption", "method": {"name": "r²SCAN+U by independent particles, moved to HSE06's gap, without excitons, local fields, phonons or spin–orbit coupling", "program": "dft", "known_error": "We have no test on magnets, and in our tests on 54 other crystals with direct gaps over 1.2 eV, it missed the refractive index measured below the gap by 3% on average."}, "notes": ["In a magnet one shift for all transitions is crude, and those within an ion's own shell, which colour many such crystals, are missing.", "The onsets share the error of HSE06's gap. In our tests on 44 magnetic insulators of 3d metals, HSE06 missed the measured gap, mostly an edge of absorption, by 0.7 eV on average, and was usually too wide.", "Coordinates of k are in the reciprocal axes of the conventional cell.", "The remaining notes are on the crystal's structure and ground state.", "In our tests on oxides of divalent Mn or Ni, the gap in r²SCAN with a U was mostly too narrow, by up to 1.8 eV.", "r²SCAN+U can choose the wrong magnetic order, or give one to a crystal that really has none."], "values": {"refractive_index_at_long_wavelengths": 2.22, "electronic_permittivity": 4.92, "refractive_index_at_589_nm": 2.31, "refractive_index_at_589_nm_by_polarisation": {"along a": 2.27, "along b": 2.39, "along c": 2.26}, "birefringence_at_long_wavelengths": 0.114, "birefringence_at_589_nm": 0.124, "abbe_number": 18, "onset_of_direct_absorption_at_1_per_μm_eV": 3.36, "onset_above_band_gap_eV": 0.03, "onset_of_direct_absorption_at_10_per_μm_eV": 4.14, "direct_absorption_at_589_nm_per_μm": 0, "efficiency_of_an_ideal_solar_cell_0.5_μm_thick_by_direct_absorption_percent": 1.8}, "structure": {"cell": {"a": 3.789, "b": 9.612, "c": 9.963}, "sites": [["Ni", "4c", 0, 0.1941, 0.25], ["Ti", "8f", 0, 0.1354, 0.5678], ["O", "4c", 0, 0.7758, 0.25], ["O", "8f", 0, 0.0468, 0.1128], ["O", "8f", 0, 0.3153, 0.0624]], "relaxed_in": "r²SCAN+U (U = 2.4 eV on Ni and 1.4 eV on Ti)", "starting_structure": "a calculated one from the Open Quantum Materials Database"}, "ground_state": {"method": "r²SCAN+U", "program": "dft", "energy_above_hull_meV_per_atom": 34, "magnetic_order": "antiferromagnetic"}, "notes_on_the_results": {"notes": ["Every transition is moved up by 0.81 eV, which makes the least direct gap 3.33 eV, as in HSE06. That is also its band gap.", "The transition across r²SCAN+U's least direct gap, at the zone-boundary point k = (0, 1, 0), is weak: its Kane energy 2|p|²/m is 0.29 eV, as a mean over polarisations (0.00 along a, 0.00 along b and 0.88 along c). The first transition at that point whose mean Kane energy is 1 eV or more lies 1.35 eV higher.", "Some polarisation reaches 1 per μm at 3.33 eV, and at 3.61 eV all of them do, a spread of 0.28 eV. By axis, it is first reached at 3.61 eV along a, 3.60 eV along b and 3.33 eV along c.", "Up to 10 eV, the mean ε₂, smoothed, has peaks of 6.3 at 5.2 eV and 6.5 at 8.4 eV."]}, "run_times": {"this_property": ["HSE06 single point with band energies (16 atoms, 81 k-points, bands at 2 k-points, spin-polarised): 3.2 min on 16 vCPUs (AMD EPYC).", "r²SCAN+U single point with independent-particle optics, 2 runs (16 atoms, 240 k-points, spin-polarised): 26 s (1 k-point for the optics, 54 empty bands) and 6.2 min (73 empty bands) on 16 vCPUs (AMD EPYC).", "Together these used 2.6 vCPU-hours."]}}